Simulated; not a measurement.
{"formula": "SrBi2Nb2O9", "space_group": "Cmc2_1", "property": "an insulator's band gap by Slater's half-occupation idea, a semilocal stand-in for GW", "method": {"name": "the DFT-1/2 method, starting from the crystal as relaxed in r²SCAN", "program": "VASP 6.6.1; Quantum ESPRESSO 7.5 for the free atoms' tabulated potentials", "run_in": "PBEsol-1/2", "in_general": "Ferreira, Marques and Teles's method (2008) adds to PBEsol the change in an atom's potential on losing half an electron, cut off to give the widest gap. It is self-consistent, without spin–orbit coupling. Against Tran and Blaha's measured gaps (2017), ours average 0.3 eV too wide for 32 semiconductors (at worst 1.0), and too narrow for five wide-gap oxides (0.5), seven wide-gap halides (1.0), and copper(I) oxide and halides (0.9). Quantum ESPRESSO's atomic code gives that change in the potential, and VASP the levels. Our own scripts trim the change, add it to the PAW data, choose the shells and radii, and find the band edges.", "caveats": ["Its base functional and its rule for d shells were kept here partly because the alternatives overshot measured gaps further, and this crystal may have been among those compared."]}, "values": {"band_gap_in_PBEsol-1/2_in_eV": 4.21, "excess_of_the_least_direct_gap_over_the_band_gap_in_PBEsol-1/2_in_eV": 0.02}, "structure": {"cell": {"a": 24.981, "b": 5.573, "c": 5.591}, "sites": [["Sr", "4a", 0, 0.25, 0], ["Bi", "8b", 0.1998, 0.2188, 0.078], ["Nb", "8b", 0.0835, 0.2504, 0.4966], ["O", "4a", 0, 0.297, 0.4636], ["O", "8b", 0.0675, 0.0188, 0.7378], ["O", "8b", 0.0847, 0.4754, 0.1987], ["O", "8b", 0.1567, 0.1833, 0.4613], ["O", "8b", 0.2501, 0.479, 0.2829]], "relaxed_in": "r²SCAN", "starting_structure": "a calculated one from the Materials Project"}, "notes_on_the_results": {"notes": ["Band gap in PBEsol-1/2, by VASP, on the structure that r²SCAN gave: 4.21 eV, indirect, from a point near k = (0.17, 0.5, 0.42) to the zone-boundary point k = (1, 0, 0). The least direct gap is 4.23 eV, at the zone-boundary point k = (1, 0, 0). Here k is in the reciprocal axes of the conventional cell.", "In plain PBEsol, the valence top's projection on the atoms' orbitals is 86% O p. Bi 6s came to hold a quarter of it once another shell had been corrected. Half an electron was taken from each of O 2p and Bi 6s.", "The radii were scanned on a coarser k-mesh, where plain PBEsol gives a gap of 2.41 eV. With O 2p's potential cut off at 1.23, 1.44 and 1.69 Å, the gap is 4.08, 4.23 and 3.86 eV, against 2.28 without it, so 1.40 Å was taken, at the peak of a curve through those. With Bi 6s's potential cut off at 2.61 and 3.06 Å, the gap is 4.11 and 4.22 eV, against 2.97 without it, so 3.06 Å was taken, though that is the largest radius that was tried.", "With the correction, the projection is 95% O p at the valence top, and 87% Nb d at the conduction bottom.", "Band gap in r²SCAN itself, by our DFT code in the ground state: 2.82 eV, direct, at the zone-boundary point k = (1, 0, 0)."]}, "run_times": {"this_calculation": ["VASP, PBEsol-1/2 ground state and band-edge search, with the coarser runs that choose the correction (28 atoms, 36 k-points): 37 min on 16 vCPUs (AMD EPYC)."]}}